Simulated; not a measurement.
{"material": "amorphous SiO₂/largely crystalline HfO₂ with an oxide layer of 50% Al and 50% Ra", "family": "dipole layers between amorphous silica and largely crystalline hafnia", "design": {"dopant": "Ra", "codopant": "Al", "share": 50}, "added_cations_1e14_per_cm2": {"Al": 3.63, "Ra": 3.63}, "method": "Learned potentials made this structure. NEP89 quenched the two films, and PET-MAD relaxed them, and then, with every mass set to 25 u, melted the middle of the stack at 5000 K, held it at 3200 K for 4.5 ps, cooled it to 1400 K in 9 ps and then to 100 K, and relaxed it. r²SCAN at 500 eV (PAW, Γ point, dipole correction) then relaxed it for up to 12 steps, towards 0.12 eV/Å. Atoms tagged 0 stayed where the potentials put them, and those tagged 2 moved as one body. The undoped stacks' and crystalline oxides' values were calculated beforehand in the DFT code, with the same PAW files. A threshold shift is the vacuum step of a blank, which is the same stack with a layer of HfO₂, less this stack's.", "check_against_measurements": "This method missed its check: for six elements, differences between mean shifts were 0.32 V off, where 0.25 was allowed and predicting no change gives 0.44. That supports a large change's direction, and not its size. The other quantities are unchecked. Measured with Al alone, in other stacks: +40 mV for each 10¹⁴/cm² (Suarez-Segovia et al., IEEE Electron Device Letters), and +0.12 V for 0.56 nm of its oxide (Zheng et al., IEEE Transactions on Electron Devices, 2022). No measured shift was compared for Ra.", "limits": "There is no silicon channel, gate metal or fixed charge, and the layer was put at the interface by hand. The potentials have no explicit long-range electrostatics. PET-MAD's energies favour large dipoles more than r²SCAN's do, so it probably exaggerates differences between layers. The slab's free faces can set its gap. The melt's height is fixed by an assumed volume for each oxide, which the added thickness mostly repeats.", "note": "This is one small glass. Its step scatters from glass to glass by 0.6 to 1.2 V, depending on the layer, so only the mean of many is a prediction. A state's shares are as the DFT code divides it among the atoms, and another division would give other shares.", "zero_of_the_shifts": "The blank only adds HfO₂ to HfO₂, which should shift nothing, yet its vacuum step lies 0.26 ± 0.05 V from that of the stack with no layer, for an unknown cause. So the zero of these shifts is unsure by about that much, and those from the blank were mostly more negative than the measured ones.", "threshold_shift_of_all_cells_V": {"mean": -0.494, "standard_error": 0.077, "cells": 127, "mean_from_the_stack_with_no_layer": -0.227}, "r2SCAN": {"vacuum_step_hafnia_less_silica_eV": 0.875, "slab_gap_eV": 3.157, "highest_filled_state_shares": {"O": 0.95, "Si": 0.0, "Hf": 0.04, "Al": 0.01, "Ra": 0.01}, "lowest_empty_state_shares": {"O": 0.68, "Si": 0.32, "Hf": 0.0, "Al": 0.0, "Ra": 0.0}, "threshold_shift_V": -1.423, "largest_force_left_eV_per_angstrom": 0.083, "dopants": {"Al": {"effective_coordination_number": 3.92, "oxygen_bond_angstrom": 1.774, "share_of_its_oxygens_on_Si": 0.43, "share_of_its_oxygens_on_Hf": 0.43}, "Ra": {"effective_coordination_number": 6.32, "oxygen_bond_angstrom": 2.848, "share_of_its_oxygens_on_Si": 0.33, "share_of_its_oxygens_on_Hf": 0.57}}, "Si_O_Si_bridges": 44, "oxygens_on_one_Si": 7, "O_O_bonds": 0}, "structure_from_the_learned_potentials": {"cell_angstrom": [10.5, 10.5, 29.0], "elements": "O O Si Si O O O O O Si O O O Si Si Si O O Si O Si O O Si O Si O Si O O O O O O O Si Si O Si O Si Si Si O O O Si Si O Si O O O O Si O O Si O O O O O O Si O O O O O Si O Hf O O O O Hf Hf Hf O O O O O Hf O Hf O Hf O O O O Hf Hf O O Hf O O O Hf Hf Hf O O O O Hf O O Hf O O Hf Hf O O O O O O O O Hf O Hf O O O O Hf O O O Hf Hf O Hf O O Hf O Al Al Ra O Ra O O O O O Ra O Ra O Al O Al O", "tags": "010111000101001111101011001110110110000000100001010000011011101101010011221212221111212121112222121211121222112221121122122111121112122122211212111111111111111111", "positions_angstrom": [[4.548, 9.423, 6.1], [9.764, 3.491, 9.373], [1.286, 8.733, 8.709], [0.675, 2.35, 9.658], [5.087, 3.906, 12.551], [3.923, 2.158, 10.897], [8.358, 1.677, 8.27], [8.595, 7.397, 7.564], [8.01, 4.345, 7.375], [4.662, 5.5, 9.88], [7.079, 8.586, 5.61], [0.283, 1.329, 10.811], [4.397, 6.359, 8.487], [4.321, 5.8, 6.99], [6.05, 10.247, 12.658], [4.519, 2.376, 12.408], [8.842, 8.656, 9.769], [8.315, 4.793, 11.565], [9.495, 4.906, 10.458], [0.946, 1.65, 8.252], [9.384, 7.401, 8.923], [2.76, 8.645, 8.022], [5.959, 1.458, 9.5], [5.148, 5.149, 13.622], [8.089, 6.135, 5.384], [7.242, 4.876, 6.031], [7.06, 9.838, 11.383], [4.638, 2.426, 9.46], [5.8, 1.393, 12.602], [6.336, 0.711, 5.128], [4.577, 9.57, 12.632], [3.231, 5.463, 10.697], [6.229, 2.314, 7.168], [8.045, 7.441, 11.911], [1.844, 3.887, 12.504], [0.662, 1.818, 6.641], [0.393, 9.435, 6.034], [3.767, 2.085, 8.102], [6.037, 2.273, 5.57], [2.039, 2.406, 6.066], [8.977, 3.139, 7.839], [6.831, 1.205, 8.168], [0.705, 10.315, 11.394], [0.237, 0.528, 5.735], [6.647, 10.227, 7.547], [4.456, 2.57, 5.429], [3.451, 2.866, 6.685], [8.387, 8.93, 11.301], [1.895, 8.942, 5.592], [1.93, 4.573, 11.099], [9.952, 2.892, 6.556], [6.951, 3.549, 5.058], [3.434, 4.455, 6.967], [9.718, 8.455, 5.441], [8.378, 7.651, 5.976], [5.068, 3.992, 9.426], [1.798, 3.444, 9.906], [3.227, 8.516, 6.448], [1.78, 10.463, 12.541], [0.448, 5.306, 10.967], [9.754, 9.653, 11.932], [3.613, 6.975, 6.12], [6.631, 5.811, 13.309], [5.952, 6.075, 10.74], [6.135, 9.835, 6.05], [8.875, 5.983, 9.485], [0.512, 7.299, 8.886], [6.937, 9.95, 13.96], [0.296, 9.447, 7.647], [5.799, 5.492, 6.424], [7.206, 6.043, 11.805], [1.299, 9.494, 10.12], [1.538, 0.07, 22.412], [5.373, 8.824, 21.933], [0.818, 2.366, 17.993], [0.17, 0.074, 23.885], [1.452, 7.036, 20.269], [9.375, 1.819, 23.512], [1.537, 7.07, 22.411], [9.375, 8.818, 23.515], [3.167, 2.447, 17.029], [8.694, 2.074, 19.221], [3.849, 5.181, 18.253], [1.287, 5.348, 18.214], [5.418, 7.073, 23.891], [7.842, 6.921, 18.57], [8.23, 0.069, 23.94], [5.221, 5.3, 19.828], [2.65, 1.82, 22.128], [0.097, 5.499, 19.838], [4.094, 7.086, 20.006], [4.065, 0.063, 19.737], [0.17, 7.073, 23.885], [8.23, 3.57, 23.939], [4.122, 8.818, 23.516], [6.786, 7.07, 22.417], [6.5, 5.363, 18.229], [0.123, 5.326, 21.928], [2.574, 9.062, 16.293], [7.898, 1.82, 22.129], [1.954, 8.66, 14.467], [9.597, 10.235, 19.006], [7.578, 3.556, 18.331], [1.538, 3.57, 22.411], [5.14, 8.866, 19.712], [8.229, 7.069, 23.942], [5.418, 0.072, 23.89], [7.899, 5.321, 22.128], [6.228, 1.851, 18.252], [5.082, 1.699, 19.922], [7.9, 8.819, 22.129], [5.418, 3.572, 23.891], [4.122, 5.319, 23.517], [9.476, 7.324, 19.688], [1.049, 3.573, 20.215], [4.123, 1.819, 23.518], [7.709, 0.234, 18.494], [6.577, 6.945, 20.292], [0.123, 8.824, 21.928], [5.372, 5.325, 21.934], [4.079, 8.558, 17.9], [0.17, 3.571, 23.883], [2.977, 3.571, 23.939], [3.859, 3.315, 19.924], [4.936, 4.693, 15.173], [0.071, 1.659, 19.724], [6.474, 3.625, 20.272], [6.787, 0.069, 22.418], [6.58, 0.107, 20.292], [9.026, 4.973, 18.736], [8.374, 7.142, 16.703], [2.978, 0.07, 23.94], [2.815, 6.942, 18.432], [0.123, 1.825, 21.926], [2.651, 8.82, 22.125], [1.267, 0.108, 20.297], [9.374, 5.32, 23.513], [6.786, 3.57, 22.417], [5.371, 1.825, 21.933], [2.519, 3.657, 18.489], [1.339, 8.339, 18.016], [2.977, 7.07, 23.938], [0.388, 8.845, 19.687], [2.65, 5.32, 22.127], [1.63, 1.706, 16.533], [3.322, 5.689, 15.179], [9.693, 10.428, 14.93], [1.285, 0.03, 16.588], [9.907, 5.118, 15.851], [7.675, 0.114, 16.578], [6.828, 8.788, 18.46], [2.957, 6.93, 16.326], [3.498, 2.159, 13.636], [3.891, 10.157, 15.219], [6.164, 8.23, 15.689], [3.969, 6.249, 13.586], [5.617, 1.946, 15.657], [0.929, 2.162, 14.968], [3.076, 9.74, 13.591], [2.048, 4.539, 15.128], [2.06, 3.149, 14.058], [8.005, 3.378, 16.47]]}, "structure_after_r2SCAN": {"cell_angstrom": [10.5, 10.5, 29.0], "elements": "O O Si Si O O O O O Si O O O Si Si Si O O Si O Si O O Si O Si O Si O O O O O O O Si Si O Si O Si Si Si O O O Si Si O Si O O O O Si O O Si O O O O O O Si O O O O O Si O Hf O O O O Hf Hf Hf O O O O O Hf O Hf O Hf O O O O Hf Hf O O Hf O O O Hf Hf Hf O O O O Hf O O Hf O O Hf Hf O O O O O O O O Hf O Hf O O O O Hf O O O Hf Hf O Hf O O Hf O Al Al Ra O Ra O O O O O Ra O Ra O Al O Al O", "tags": "010111000101001111101011001110110110000000100001010000011011101101010011221212221111212121112222121211121222112221121122122111121112122122211212111111111111111111", "positions_angstrom": [[4.548, 9.423, 6.1], [9.777, 3.452, 9.365], [1.286, 8.733, 8.709], [0.683, 2.306, 9.681], [5.173, 3.75, 12.5], [3.937, 2.074, 10.894], [8.358, 1.677, 8.27], [8.595, 7.397, 7.564], [8.01, 4.345, 7.375], [4.641, 5.478, 9.887], [7.079, 8.586, 5.61], [0.286, 1.276, 10.821], [4.397, 6.359, 8.487], [4.321, 5.8, 6.99], [6.046, 10.078, 12.637], [4.592, 2.221, 12.405], [8.842, 8.618, 9.751], [8.273, 4.712, 11.478], [9.515, 4.859, 10.466], [0.946, 1.65, 8.252], [9.389, 7.367, 8.926], [2.76, 8.645, 8.022], [5.966, 1.46, 9.487], [5.207, 4.97, 13.602], [8.089, 6.135, 5.384], [7.242, 4.876, 6.031], [7.012, 9.699, 11.304], [4.63, 2.406, 9.476], [5.867, 1.234, 12.557], [6.336, 0.711, 5.128], [4.547, 9.466, 12.573], [3.219, 5.404, 10.706], [6.229, 2.314, 7.168], [8.102, 7.333, 11.846], [1.89, 3.698, 12.513], [0.662, 1.818, 6.641], [0.393, 9.435, 6.034], [3.767, 2.085, 8.102], [6.037, 2.273, 5.57], [2.039, 2.406, 6.066], [8.977, 3.139, 7.839], [6.831, 1.205, 8.168], [0.7, 10.252, 11.421], [0.237, 0.528, 5.735], [6.647, 10.227, 7.547], [4.456, 2.57, 5.429], [3.451, 2.866, 6.685], [8.374, 8.858, 11.289], [1.895, 8.942, 5.592], [1.953, 4.474, 11.161], [9.952, 2.892, 6.556], [6.951, 3.549, 5.058], [3.434, 4.455, 6.967], [9.718, 8.455, 5.441], [8.378, 7.651, 5.976], [5.042, 3.974, 9.406], [1.807, 3.394, 9.915], [3.227, 8.516, 6.448], [1.758, 10.323, 12.58], [0.456, 5.208, 11.034], [9.739, 9.585, 11.911], [3.613, 6.975, 6.12], [6.638, 5.724, 13.264], [5.946, 6.052, 10.705], [6.135, 9.835, 6.05], [8.952, 5.915, 9.437], [0.512, 7.299, 8.886], [6.979, 9.717, 13.875], [0.296, 9.447, 7.647], [5.799, 5.492, 6.424], [7.196, 5.976, 11.777], [1.305, 9.492, 10.109], [1.724, -0.32, 22.454], [5.559, 8.434, 21.975], [0.954, 2.045, 18.027], [0.355, -0.316, 23.927], [1.646, 6.664, 20.304], [9.561, 1.43, 23.554], [1.723, 6.68, 22.453], [9.561, 8.429, 23.557], [3.281, 2.141, 17.009], [8.88, 1.687, 19.267], [4.004, 4.843, 18.297], [1.452, 5.004, 18.246], [5.604, 6.683, 23.933], [8.023, 6.516, 18.604], [8.416, -0.32, 23.982], [5.386, 4.922, 19.871], [2.836, 1.43, 22.17], [0.278, 5.129, 19.872], [4.281, 6.728, 20.038], [4.262, -0.319, 19.812], [0.356, 6.683, 23.927], [8.415, 3.181, 23.981], [4.308, 8.429, 23.558], [6.972, 6.68, 22.459], [6.654, 4.97, 18.296], [0.308, 4.936, 21.97], [2.703, 8.777, 16.329], [8.084, 1.431, 22.171], [1.97, 8.496, 14.49], [9.785, 9.866, 19.052], [7.738, 3.163, 18.401], [1.723, 3.18, 22.453], [5.347, 8.49, 19.755], [8.415, 6.68, 23.984], [5.604, -0.318, 23.932], [8.084, 4.931, 22.17], [6.412, 1.444, 18.289], [5.28, 1.315, 19.964], [8.086, 8.43, 22.171], [5.604, 3.182, 23.933], [4.308, 4.93, 23.559], [9.68, 6.939, 19.694], [1.251, 3.198, 20.256], [4.309, 1.429, 23.56], [7.897, -0.15, 18.518], [6.759, 6.555, 20.348], [0.309, 8.435, 21.97], [5.558, 4.935, 21.976], [4.257, 8.239, 17.94], [0.355, 3.182, 23.925], [3.163, 3.181, 23.981], [4.047, 2.924, 19.92], [5.065, 4.489, 15.138], [0.25, 1.281, 19.759], [6.644, 3.232, 20.328], [6.973, -0.321, 22.46], [6.772, -0.282, 20.336], [9.19, 4.579, 18.81], [8.527, 6.731, 16.752], [3.164, -0.32, 23.982], [2.998, 6.617, 18.467], [0.308, 1.435, 21.968], [2.837, 8.431, 22.167], [1.451, -0.268, 20.34], [9.56, 4.93, 23.555], [6.972, 3.181, 22.459], [5.557, 1.436, 21.975], [2.685, 3.305, 18.516], [1.529, 8.022, 18.065], [3.163, 6.68, 23.98], [0.559, 8.479, 19.734], [2.836, 4.931, 22.169], [1.734, 1.408, 16.549], [3.438, 5.429, 15.194], [9.873, 10.02, 14.915], [1.409, -0.267, 16.644], [10.085, 4.666, 16.023], [7.872, -0.287, 16.61], [7.015, 8.398, 18.508], [3.128, 6.674, 16.333], [3.574, 1.955, 13.612], [4.002, 9.86, 15.225], [6.297, 7.98, 15.784], [3.98, 6.01, 13.564], [5.792, 1.614, 15.666], [1.043, 1.894, 14.989], [3.108, 9.574, 13.632], [2.172, 4.29, 15.135], [2.143, 2.912, 14.083], [8.095, 3.008, 16.537]]}, "run_times": ["melt and quench of 2 cells with the learned potential PET-MAD, 64 runs (162 atoms): 1,942 to 4,843 s each on 4 vCPUs (AMD EPYC, Intel Xeon).", "r²SCAN relaxation, 128 runs (162 atoms): 213 to 3,487 s each on 16 vCPUs (AMD EPYC, Intel Xeon).", "HSE06 single point, 4 runs (162 atoms): 489 to 642 s each on 16 vCPUs (AMD EPYC)."]}